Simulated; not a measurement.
{"formula": "K3PuO4(OH)2·2H2O", "space_group": "P2_1/c", "property": "refractive index and optical absorption", "method": {"name": "r²SCAN by independent particles, moved to HSE06's gap, without excitons, local fields, phonons or spin–orbit coupling", "program": "dft", "known_error": "We have no test on magnets, and in our tests on 54 other crystals with direct gaps over 1.2 eV, it missed the refractive index measured below the gap by 3% on average."}, "notes": ["In a magnet one shift for all transitions is crude, and those within an ion's own shell, which colour many such crystals, are missing. With Pu, spin–orbit coupling could lower the edge by anything from almost nothing to about 1.2 eV, and no value from this spectrum is corrected for that. If p, d or f levels of Pu form a band edge, spin–orbit coupling mixes them, which can brighten a weak or forbidden transition, though not one that parity forbids, and can shrink the spread between polarisations. r²SCAN misplaces the f levels of Pu, so the transitions from or to them are unreliable.", "Spin–orbit coupling, which is left out, splits a partly filled f shell, and may change the gap and this spectrum markedly.", "The onsets share the error of HSE06's gap. We have no test on such magnets, and in our tests on four magnetic dioxides of actinides HSE06 missed the measured gap by 0.3 eV on average.", "Coordinates of k are in the reciprocal axes of the conventional cell.", "The remaining notes are on the crystal's structure and ground state.", "A partly filled 5f shell has several states in r²SCAN, and a calculation can end in one that is up to 0.1 eV per atom above the lowest, with another gap and another ranking of the magnetic orders.", "r²SCAN puts the filled 5f levels of plutonium too high and the empty ones too low, so the real gap may be much wider than r²SCAN's, as it was by 1.5 to 2 eV in our tests of three dioxides.", "With spin–orbit coupling a gap in r²SCAN is usually too narrow, so it needn't be nearer the real one than the gap without.", "r²SCAN can choose the wrong magnetic order, or give one to a crystal that really has none."], "caution": "The crystal's structure or ground state is in some doubt; see the notes after the results.", "values": {"refractive_index_at_long_wavelengths": 1.77, "electronic_permittivity": 3.12, "refractive_index_at_589_nm": 1.82, "refractive_index_at_589_nm_by_polarisation": {"at 39° from c": 1.71, "along b": 1.81, "at 12° from a": 1.92}, "birefringence_at_long_wavelengths": 0.179, "birefringence_at_589_nm": 0.209, "abbe_number": 19, "onset_of_direct_absorption_at_1_per_μm_eV": 3.66, "onset_above_band_gap_eV": 0.35, "onset_of_direct_absorption_at_10_per_μm_eV": 3.75, "direct_absorption_at_589_nm_per_μm": 0, "efficiency_of_an_ideal_solar_cell_0.5_μm_thick_by_direct_absorption_percent": 0.7}, "structure": {"cell": {"a": 7.478, "b": 8.285, "c": 7.862, "beta": 117.03}, "sites": [["K", "2a", 0, 0, 0], ["K", "4e", 0.4156, 0.1919, 0.9549], ["Pu", "2c", 0, 0, 0.5], ["O", "4e", 0.134, 0.1943, 0.5704], ["O", "4e", 0.198, 0.5886, 0.2999], ["O", "4e", 0.1998, 0.5764, 0.9211], ["O", "4e", 0.4375, 0.5031, 0.7634], ["H", "4e", 0.1713, 0.6999, 0.3211], ["H", "4e", 0.3533, 0.5291, 0.827], ["H", "4e", 0.4287, 0.5241, 0.1349]], "relaxed_in": "r²SCAN", "starting_structure": "a calculated one from the Materials Project"}, "ground_state": {"method": "r²SCAN", "program": "dft", "energy_above_hull_meV_per_atom": 18, "magnetic_order": "ferromagnetic", "kind_of_order_is_decided_in_this_method": false}, "notes_on_the_results": {"notes": ["Every transition is moved up by 1.34 eV, which makes the least direct gap 3.42 eV, as in HSE06. The band gap in HSE06 is 3.31 eV, and without a phonon or the flip of a spin nothing is absorbed between the two.", "The transition across r²SCAN's least direct gap, at the zone-boundary point k = (0.5, 0, 0), is forbidden or nearly so: its Kane energy 2|p|²/m is under 0.01 eV. The first transition at that point whose mean Kane energy is 1 eV or more lies 2.89 eV higher.", "Some polarisation reaches 1 per μm at 3.63 eV, and at 3.81 eV all of them do, a spread of 0.18 eV. The first polarisation lies at 13° from a and the last at 47° from c, 83° apart.", "Up to 10 eV, the mean ε₂, smoothed by 0.1 eV, has 9 peaks, of which the lowest in energy and the most prominent are 2.0 at 3.9 eV, 2.3 at 6.3 eV, 3.6 at 7.1 eV and 2.1 at 8.2 eV.", "The remaining notes are on the crystal's structure and ground state.", "The crystal lies 18 meV per atom above another structure of this formula, one from the Materials Project in space group P2_1/c too but with its atoms arranged differently.", "The ground state's moments on plutonium are the spins alone, without the orbital moments that spin–orbit coupling brings. The real moments on plutonium, and their order, may be quite different, or they may vanish.", "The magnetic order is undecided, since the lowest states are too close to rank with confidence.", "The gap depends on the order: in r²SCAN and on the same k-points, another state, with opposed spins and no net moment, has a gap that is 0.07 eV wider."]}, "run_times": {"this_property": ["HSE06 single point with band energies, 2 runs (36 atoms, 20 k-points, bands at 6 k-points, spin-polarised): 7.6 to 8.9 min each on 16 vCPUs (AMD EPYC).", "PBEsol+U single point, 2 runs (36 atoms, 6 k-points, spin-polarised): 20 to 25 s each on 4 vCPUs (AMD EPYC).", "PBEsol+U search for the lowest filling of the orbitals (36 atoms, 6 k-points, spin-polarised, light settings): 18 s on 4 vCPUs (AMD EPYC).", "r²SCAN single point with independent-particle optics, 2 runs (36 atoms, 90 k-points, spin-polarised): 64 s (1 k-point for the optics, 73 empty bands) and 19 min (122 empty bands, k·p interpolation between the k-points) on 16 vCPUs (AMD EPYC).", "Together these used 9.9 vCPU-hours."]}}